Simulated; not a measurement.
{"formula": "SrGaF5", "space_group": "I4/m", "property": "refractive index and optical absorption", "method": {"name": "r²SCAN by independent particles, moved to HSE06's gap, without excitons, local fields, phonons or spin–orbit coupling", "program": "dft", "known_error": "In our tests on 54 crystals with direct gaps over 1.2 eV, it missed the refractive index measured below the gap by 3% on average, while Abbe numbers were about a quarter too high, and absorption near the edge was often only half the measured."}, "notes": ["The onsets rest on HSE06's gap, which is too narrow in such halides, and leave out excitons, which lower a real edge and so take back part of that error. In our tests on five, that gap lay from 1.5 eV under the measured edge of absorption to 0.3 above it.", "The remaining notes are on the crystal's structure and ground state.", "The gap of a halide in r²SCAN is typically 25 to 35% too narrow, by our tests."], "values": {"refractive_index_at_long_wavelengths": 1.45, "electronic_permittivity": 2.11, "refractive_index_at_589_nm": 1.46, "birefringence_at_long_wavelengths": 0.002, "birefringence_at_589_nm": 0.002, "abbe_number": 110, "onset_of_direct_absorption_at_1_per_μm_eV": 8.64, "onset_above_band_gap_eV": 0.33, "onset_of_direct_absorption_at_10_per_μm_eV": 9.37, "direct_absorption_at_589_nm_per_μm": 0, "efficiency_of_an_ideal_solar_cell_0.5_μm_thick_by_direct_absorption_percent": 0.0}, "structure": {"cell": {"a": 14.389, "c": 7.348}, "sites": [["Sr", "8h", 0.0494, 0.2231, 0], ["Sr", "8h", 0.2538, 0.4312, 0], ["Ga", "4c", 0, 0.5, 0], ["Ga", "4e", 0, 0, 0.2519], ["Ga", "8h", 0.1851, 0.6673, 0], ["F", "2a", 0, 0, 0], ["F", "2b", 0, 0, 0.5], ["F", "4d", 0, 0.5, 0.25], ["F", "8h", 0.0663, 0.3872, 0], ["F", "8h", 0.1209, 0.5488, 0], ["F", "8h", 0.2253, 0.2585, 0], ["F", "16i", 0.0411, 0.8766, 0.2408], ["F", "16i", 0.0986, 0.7092, 0.1748], ["F", "16i", 0.1058, 0.2398, 0.3254]], "relaxed_in": "r²SCAN", "starting_structure": "a calculated one from the Materials Project"}, "ground_state": {"method": "r²SCAN", "program": "dft", "energy_above_hull_meV_per_atom": 25, "magnetic_order": "none"}, "notes_on_the_results": {"notes": ["Every transition is moved up by 1.44 eV, which makes the least direct gap 8.35 eV, as in HSE06. The band gap in HSE06 is 8.30 eV, and without phonons nothing is absorbed between the two.", "The transition across r²SCAN's least direct gap, at Γ, is forbidden or nearly so: its Kane energy 2|p|²/m is under 0.01 eV. The first transition at that point whose mean Kane energy is 1 eV or more lies 0.29 eV higher.", "The polarisations' onsets lie close together: their spread, from where one reaches 1 per μm to where all do, is 0.04 eV.", "Up to 15 eV, the mean ε₂, smoothed by 0.1 eV, has peaks of 1.2 at 10.7 eV, 1.9 at 12.4 eV and 2.1 at 13.3 eV.", "The remaining notes are on the crystal's structure and ground state.", "The crystal's relaxation began in space group I4 with 56 atoms in the primitive cell, and ended within 0.03 Å of the higher symmetry of space group I4/m.", "The crystal lies 25 meV per atom above another structure of this formula, one built by analogy with a form of SrAlF₅, in space group P2_1/c."]}, "run_times": {"this_property": ["HSE06 single point with band energies (56 atoms, 3×3×3 k-mesh, bands at 1 k-point): 59 s on 32 vCPUs (AMD EPYC).", "r²SCAN single point with independent-particle optics (56 atoms, 24 k-points, 458 bands, k·p interpolation between the k-points): 1.9 min on 16 vCPUs (Intel Xeon).", "r²SCAN single point with independent-particle optics (56 atoms, 24 k-points, 1 k-point for the optics, 162 empty bands): 72 s on 16 vCPUs (Intel Xeon).", "Together these used 80 vCPU-minutes."]}}